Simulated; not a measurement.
{"formula": "LaSb5O12", "space_group": "R-3m", "property": "large polarons", "method": {"name": "r²SCAN, by Fröhlich's model and Feynman's solution of it, from the band masses, the Born charges and the vibrations at Γ", "program": "dft", "known_error": "In our tests on six simple semiconductors and halides, the electrons' coupling lay within 20% of the value that follows from measurements in five (listed by Devreese, arXiv:cond-mat/0004497) and was half of it in CuCl (whose measured phonon we took from memory), and holes, edges of d or f bands and compounds of Pb, Bi or Po weren't tested."}, "notes": ["Spin–orbit coupling is left out. Where the edge is made of the p, d or f levels of Sb, it can change a mass severalfold, and the other values change with the mass.", "Masses are in electron masses, at the polar phonons' energy from each band edge, and α is the Fröhlich coupling. The model leaves out short-range forces, which can trap a carrier whatever its α.", "Here k is in the reciprocal vectors of the cell that is given.", "The remaining notes are on the crystal's structure and ground state.", "The gap in r²SCAN is typically 20 to 30% too narrow, by our tests."], "values": {"electron_frohlich_coupling": null, "electron_polaron_binding_meV": null, "electron_polaron_mass_m_e": null, "hole_frohlich_coupling": null, "hole_polaron_binding_meV": null, "hole_polaron_mass_m_e": null, "mean_longitudinal_polar_phonon_meV": 58}, "structure": {"cell": {"a": 7.307, "c": 16.551}, "sites": [["La", "3a", 0, 0, 0], ["Sb", "6c", 0, 0, 0.3476], ["Sb", "9d", 0.5, 0, 0.5], ["O", "18h", 0.1247, 0.8753, 0.1338], ["O", "18h", 0.1317, 0.8683, 0.7167]], "relaxed_in": "r²SCAN", "starting_structure": "a measured one from the Crystallography Open Database"}, "ground_state": {"method": "r²SCAN", "program": "dft", "energy_above_hull_meV_per_atom": 0, "magnetic_order": "none"}, "notes_on_the_results": {"notes": ["ε∞ is 4.09 and ε₀ is 12.1, and 1/ε∞ − 1/ε₀, as a mean over directions, is 0.162. The longitudinal polar modes that screen most lie between 29 and 99 meV. One mean stands for them only roughly.", "Electrons, at the zone-boundary point k = (0.5, 0, 0.5): the conductivity mass is 1.4, and α uses ⟨√m⟩² = 1.7. Summed over the polar modes, α is 3.31, and with a mean phonon of 58 meV the length √(ħ/2mω) is 6.3 Å. The polaron is bound by 202 meV, and its mass is 3.6. With the band's anisotropy, the coupling is taken to add to the polaron's mass as α = 4.05 would in a round band. By direction and band, the masses run from about 0.80 to 5.9 or more, so one mass stands for them only roughly. None of these numbers for the electrons counts as a value, since in r²SCAN another valley, or a flat stretch of the band, lies within 0.05 eV of their edge, and the model leaves that out.", "Holes, at the zone-boundary point k = (0, 0.5, 1): the conductivity mass is 1.7, and α uses ⟨√m⟩² = 3.3. Summed over the polar modes, α is 4.65, and with a mean phonon of 58 meV the length √(ħ/2mω) is 4.5 Å. The polaron is bound by 291 meV, and its mass is 33. With the band's anisotropy, the coupling is taken to add to the polaron's mass as α = 7.37 would in a round band. By direction and band, the masses run from about 0.74 to 27 or more, so one mass stands for them only roughly. The polaron's mass is unsure, since at so strong a coupling it rises steeply with any error in α, and the carrier may trap itself. None of these numbers for the holes counts as a value, since in r²SCAN another valley, or a flat stretch of the band, lies within 0.05 eV of their edge, and the model leaves that out."]}, "run_times": {"this_property": ["r²SCAN DFPT Γ-point phonons, permittivity and Born charges with their ground state (18 atoms, 50 k-points, 6×6×6 k-mesh for the field's response in a reduced basis): 6.3 min on 16 vCPUs (AMD EPYC).", "r²SCAN single point with band energies, 2 runs (18 atoms, 50 k-points): 10 s (bands at 98 k-points) and 10 s (bands at 105 k-points) on 16 vCPUs (AMD EPYC).", "r²SCAN single point with band energies, 4 runs (18 atoms, 50 k-points): from 7 s (bands at 3 k-points) to 10 s (bands at 8 k-points) on 4 vCPUs (Intel Xeon), summing to 37 s.", "Together these used 1.8 vCPU-hours."]}}